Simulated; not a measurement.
{"formula": "Au5InSb2", "space_group": "P2_1/m", "property": "electric field gradients and quadrupole couplings", "method": {"name": "r²SCAN", "program": "dft", "known_error": "These runs use's own PAW data, which differ from the ground state's."}, "notes": ["The gradients are for atoms at rest. Vzz is the tensor's principal value of largest size. A coupling is the size of eQVzz/h, for the isotope's tabulated quadrupole moment Q (Stone, IAEA, INDC(NDS)-0833, 2021). A site's number counts its element's sites in the structure's order.", "Spin–orbit coupling is left out, which can move the gradients at and beside Au, In and Sb. In our tests it moved some heavy elements' by next to nothing, and Bi's in Bi₂Se₃ by over half."], "caution": "Some of these results are doubtful; see the notes after them.", "values": {"sites": {"Au1": {"Vzz_1e21_V_per_m2": -9.1, "asymmetry": 0.93, "Vzz_axis": "at 70° to its shortest bond (to In)", "isotope": "197Au", "quadrupole_coupling_size_MHz": 120, "highest_NQR_line_MHz": 68.3}, "Au2": {"Vzz_1e21_V_per_m2": -14.8, "asymmetry": 0.25, "Vzz_axis": "at 18° to its shortest bond (to Au)", "isotope": "197Au", "quadrupole_coupling_size_MHz": 196, "highest_NQR_line_MHz": 98.8}, "Au3": {"Vzz_1e21_V_per_m2": 18.0, "asymmetry": 0.29, "Vzz_axis": "at 82° to its shortest bond (to Au)", "isotope": "197Au", "quadrupole_coupling_size_MHz": 239, "highest_NQR_line_MHz": 121}, "In": {"Vzz_1e21_V_per_m2": -12.2, "asymmetry": 0.08, "isotope": "115In", "quadrupole_coupling_size_MHz": 228, "highest_NQR_line_MHz": 38.1}, "Sb": {"Vzz_1e21_V_per_m2": 10.3, "asymmetry": 0.11, "isotope": "121Sb", "quadrupole_coupling_size_MHz": 136, "highest_NQR_line_MHz": 40.6}}}, "structure": {"cell": {"a": 4.892, "b": 12.326, "c": 5.933, "beta": 98.09}, "sites": [["Au", "2e", 0.1402, 0.25, 0.4601], ["Au", "4f", 0.1887, 0.0353, 0.7189], ["Au", "4f", 0.3167, 0.64, 0.3735], ["In", "2e", 0.7383, 0.25, 0.0591], ["Sb", "4f", 0.3025, 0.073, 0.1926]], "relaxed_in": "r²SCAN", "starting_structure": "a calculated one from the Alexandria database"}, "ground_state": {"method": "r²SCAN", "program": "dft", "energy_above_hull_meV_per_atom": 100, "magnetic_order": "none"}, "notes_on_the_results": {"notes": ["By Löwdin's projections in the DFT code, Au1's d orbitals hold 9.72 electrons, and dxy + dx²−y² − (dxz + dyz)/2 − dz² is −0.03, with z along the axis of Vzz; Au2's d orbitals hold 9.70 electrons, and dxy + dx²−y² − (dxz + dyz)/2 − dz² is +0.04, with z along the axis of Vzz; Au3's d orbitals hold 9.71 electrons, and dxy + dx²−y² − (dxz + dyz)/2 − dz² is −0.02, with z along the axis of Vzz. These counts move charge from anions to cations, so they compare only between sites with like neighbours, and to about 0.03 electron. A positive imbalance makes Vzz more positive, but uneven p orbitals, which aren't counted, often outweigh it.", "The gradient at Au1, Au2 and Au3 is less sure than the known error says. Those of linear gold(I) were 11 to 38% too small, and those of square-planar gold(III) up to 1.9 mm/s off, most of all where the measured one is near zero.", "At In and Sb, a coarser mesh of k-points may change the gradient by up to a quarter, or by 0.04 × 10²¹ V/m² where it is small.", "Where the asymmetry is near 1, Vzz's sign and axis say little."]}, "run_times": {"this_property": ["r²SCAN single point with electric field gradients (16 atoms, 576 k-points): 35 s on 16 vCPUs (AMD EPYC).", "r²SCAN single point with electric field gradients on a coarser k-mesh as a check (16 atoms, 252 k-points): 4.2 min on 4 vCPUs (Intel Xeon).", "r²SCAN single point (16 atoms, 252 k-points): 50 s on 16 vCPUs (Intel Xeon).", "Together these used 40 vCPU-minutes."]}}